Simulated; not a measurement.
{"formula": "Ba3Al3N5", "space_group": "P-1", "property": "spin–orbit splittings at the band edges", "method": {"name": "r²SCAN with spin–orbit coupling", "program": "dft", "known_error": "In our tests on 11 semiconductors with no atom heavier than tellurium, r²SCAN's split-off energies were typically 5% under the measured ones (in Carrier and Wei, arXiv:cond-mat/0403409), while its gaps are usually too narrow, and its spin splittings have had only one test against measurement (Sakano et al., arXiv:1205.3005)."}, "notes": ["The bands, and so the gap, were made self-consistent with spin–orbit coupling, with no atom moved.", "The crystal has an inversion, which with time reversal keeps every level twofold, so no band's spins are split.", "Coordinates of k are in the reciprocal axes of the conventional cell.", "The remaining notes are on the crystal's structure and ground state.", "The gap in r²SCAN is typically 20 to 30% too narrow, by our tests."], "values": {"r²SCAN_gap_without_the_coupling_eV": 2.11, "r²SCAN_gap_with_the_coupling_eV": 2.11, "valence_top_at": "near k = (0.05, −0.35, 0.48)", "conduction_bottom_at": "zone-boundary point k = (0.5, 0.5, −0.5)", "valence_spin_splitting_meV": 0, "valence_spin_splitting_coefficient_α_eV_Å": 0, "conduction_spin_splitting_meV": 0, "conduction_spin_splitting_coefficient_α_eV_Å": 0}, "structure": {"cell": {"a": 5.876, "b": 7.566, "c": 8.786, "alpha": 108.76, "beta": 100.74, "gamma": 96.78}, "sites": [["Ba", "2i", 0.1625, 0.1581, 0.217], ["Ba", "2i", 0.1647, 0.3558, 0.882], ["Ba", "2i", 0.3096, 0.9285, 0.6107], ["Al", "2i", 0.1966, 0.47, 0.5806], ["Al", "2i", 0.4017, 0.6077, 0.2933], ["Al", "2i", 0.4157, 0.8195, 0.9772], ["N", "2i", 0.1317, 0.5475, 0.39], ["N", "2i", 0.2806, 0.0154, 0.9223], ["N", "2i", 0.3142, 0.7185, 0.1314], ["N", "2i", 0.3189, 0.2438, 0.5448], ["N", "2i", 0.4361, 0.6115, 0.7812]], "relaxed_in": "r²SCAN", "starting_structure": "a calculated one from the Materials Project"}, "ground_state": {"method": "r²SCAN", "program": "dft", "energy_above_hull_meV_per_atom": 42, "magnetic_order": "none"}, "notes_on_the_results": {"notes": ["Without the coupling, neither edge is a threefold level that lies clear of the other bands, so no split-off energy is given."]}, "run_times": {"this_property": ["r²SCAN+SOC single point with band energies (22 atoms, 36 k-points, with a search for the band edges over many further k-points): 22 s on 16 vCPUs (AMD EPYC)."]}}